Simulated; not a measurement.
{"formula": "CaAu2Al3", "space_group": "C2/m", "property": "orbital make-up of the electronic states", "method": {"name": "r²SCAN, with Löwdin's projections of the states", "program": "our DFT code", "known_error": "In our tests on 61 crystals, our DFT code and VASP agreed within 0.05 eV on a centre and 1 point on a share nine times in ten, but another choice of orbitals often changes a share by 10 to 60% of itself, and typically moves a centre by 0.1 eV, or by 0.3 for an early metal's d and 0.7 for a metal's p."}, "notes": ["Our DFT code projects the states on free atoms' orbitals, made orthogonal by Löwdin's method, and our own script averages over energy, so counts and shares are approximate.", "A shell's centre is the mean energy of the middle 80% of its filled states, over all its element's atoms, and its marks are the means around their 10% and 90% points. Its count includes its share of the bonds, so a formally empty shell has one too.", "Energies are from the Fermi level, and states are counted down to −12 eV, or −17 for Al 3p. A shell may have gaps between its marks, so its centre is a mean and needn't be a level. Weight in a distant band can pull a mark far out, and the centre too.", "Densities of states are of both spins, and are converged to about 5%, except beside narrow peaks and in dips. Those at the Fermi level are averaged over about 0.1 eV, so beside a steep edge they take in its tail.", "The rest of the states lies in shells that aren't named, such as most elements' outer s, or in no orbital, as between the atoms. Most metals' empty p shells aren't projected on, so their neighbours' counts and shares take in part of that weight.", "The empty d shell of Ca is projected on for the shares, and not for the counts.", "The d shell of Ca is wide enough to take in part of the neighbours' states, so its weight at the Fermi level can be too high.", "These states are calculated without spin–orbit coupling, which would split Au 5d."], "values": {"filled_shells": {"Au 5d": {"electrons_per_atom": 9.6, "centre_eV": -5.79, "lower_mark_eV": -6.8, "upper_mark_eV": -4.4}, "Al 3p": {"electrons_per_atom": 2.4, "centre_eV": -3.52, "lower_mark_eV": -7.7, "upper_mark_eV": -0.5}}, "states_at_the_fermi_level_per_eV_per_atom": 0.39, "mean_states_per_eV_per_atom_in_ranges_from_the_fermi_level": {"−1.5 to 0 eV": 0.41, "−0.3 to 0 eV": 0.41, "0 to 0.3 eV": 0.36, "0 to 1.5 eV": 0.29}, "shares_at_the_fermi_level_percent": {"Al 3p": 52, "Ca 3d": 18, "Au 5d": 7, "the rest": 24}, "states_at_the_fermi_level_per_eV_per_atom_of_its_element": {"Ca 3d": 0.42, "Au 5d": 0.081, "Al 3p": 0.4}}, "structure": {"cell": {"a": 15.094, "b": 4.228, "c": 8.383, "beta": 114.41}, "sites": [["Ca", "4i", 0.1411, 0, 0.0866], ["Au", "4i", 0.1746, 0, 0.6361], ["Au", "4i", 0.488, 0, 0.8277], ["Al", "4i", 0.0135, 0, 0.346], ["Al", "4i", 0.3245, 0, 0.5559], ["Al", "4i", 0.3685, 0, 0.2448]], "relaxed_in": "r²SCAN", "starting_structure": "a calculated one from the Alexandria database"}, "ground_state": {"method": "r²SCAN", "program": "our DFT code", "energy_above_hull_meV_per_atom": 86, "magnetic_order": "none"}, "notes_on_the_results": {"notes": ["Within 1.5 eV of the Fermi level the density of states, per eV and atom and averaged over about 0.1 eV, is highest (0.44) at −0.45 eV. Within 1.5 eV of the Fermi level it is lowest (0.23) at +1.20 eV.", "The remaining notes are on the crystal's structure and ground state.", "Another structure of this formula, one from Alexandria in space group C2/m too but with its atoms arranged differently, lies 63 meV per atom below the crystal."]}, "run_times": {"this_property": ["Our DFT code, r²SCAN single point with density of states, 2 runs (12 atoms, 405 k-points, 2,304-point k-mesh for the density of states): 89 s to 1.8 min each on 16 vCPUs (Intel Xeon).", "Of these, the runs added for the analysis of the shells (methods run: r²SCAN) used 29 vCPU-minutes.", "Of these, the runs added for the analysis of the Fermi level (methods run: r²SCAN) used 24 vCPU-minutes.", "A calculation may also rest on runs that weren't added for it."]}}